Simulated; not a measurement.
{"molecule": "ScS", "what": "How scandium monosulfide ionises, takes up an electron and breaks into ions, in the gas", "formula": "SSc", "about": "Each species is calculated as one molecule in vacuum, in its lowest form found. Molecules are chosen to fill series, and some have never been made.", "series": ["The ions of MS, in the gas", "Ions by the loss of S from MS, in the gas"], "method": {"program": "PySCF 2.15.1, with density fitting. Our own code converges most of its orbitals, by direct minimisation, moves the atoms, and does some of its sums in a faster order.", "structures": "Relaxed in ωB97X-D3(BJ) and def2-TZVP (def2-SVP on C and H past 12 atoms), with core potentials beyond Kr, and with diffuse s and p functions for an anion. Differences of its forces gave the harmonic vibrations. Hirshfeld's charges and spins rest on spherical, spin-restricted Hartree–Fock atoms in their ground configurations, with fractional fillings.", "search": "A neutral's shapes, conformers and spins were searched with the learned potential OrbMol-v2, and then with DFT. Each ion was relaxed in its likely spins, first in def2-SVP, from the neutral's structure, from forms that the potential proposed and, with up to 8 atoms, from stretched and bent ones. It's the lowest form that any start reached, even if its bonds changed. Other isomers weren't searched for, and may lie lower.", "energies": "Differences of single points on those structures, with all electrons and scalar relativity (X2C), in x2c-TZVPPall with diffuse s, p and d functions (on H, x2c-TZVPall with a diffuse s). Each electronic state is the lowest found in ωB97X-D3(BJ), and the other methods start from it. Open shells are unrestricted, and so is a singlet where that was found to lower it. The main method is ωB97M-V, whose VV10 term is added after convergence, and B2GP-PLYP is a double hybrid. Each species has the spin that is lowest in ωB97M-V, unless all three other functionals put another lower. PBE0, and r²SCAN more so, tend to spread a hole or an extra electron too widely, which makes such ions too stable. An anion counts only if it holds its electron, in ωB97M-V and at its own structure, since the energy of one that doesn't depends on the basis.", "CCSD(T)": "On BHandHLYP's determinant of the same state, in x2c-QZVPPall with diffuse s to f functions (on H, x2c-TZVPPall with diffuse s and p). The empty orbitals are cut to the natural ones with fillings over about 10⁻⁴, and MP2 adds the rest. The valence is correlated, with the outer core of groups 1 to 12 and the filled d shell of groups 13 and 14. It isn't extrapolated to a complete basis.", "shared_terms": "Every method's value includes the same spin–orbit shift, from two-component X2C with Boettger's screening, in a split-valence basis, with 30% exact and 70% non-collinear Slater exchange, whose spin part is scaled where a transition metal's spin would otherwise change. In tests that scaling itself lowered a state by up to 0.14 eV (2% of an ionisation energy), and which states had it isn't recorded. The shift can also miss much of a degenerate level's lowering, which matters most in small radicals of heavy metals. Adiabatic values and thresholds are for 0 K, with the same unscaled zero-point energies. Vertical ones have none. An affinity is positive where the anion lies below the neutral."}, "checks_against_measurements": ["On 24 measured vertical ionisation energies of transition metals' compounds (d⁰ and d¹⁰ halides and oxides, metallocenes and two carbonyls), ωB97M-V is off by a mean of 0.22 eV (2.3%), which passes the limit of 5% that was set beforehand, as do its trends. It had no case like this one, so this counts as unchecked.", "On 23 measured adiabatic ionisation energies of transition metals' compounds (small oxides, carbonyls, Cp compounds and three monofluorides), ωB97M-V is off by a mean of 0.22 eV (2.9%), which passes the limit of 5% that was set beforehand, as do its trends. It had no case like this one, so this counts as unchecked.", "On 36 measured adiabatic electron affinities of transition metals' compounds (mostly oxides and carbonyls, with only two halides), ωB97M-V is off by a mean of 0.20 eV (9.8%), which passes the limit of 12% that was set beforehand, as do its trends. It had no case like this one, so this counts as unchecked.", "On 14 measured vertical detachment energies (two thirds of them of metal halides' closed-shell anions), ωB97M-V is off by a mean of 0.13 eV (2.7%), but that is too few to judge. It gave no value for 1 more. Its mean signed error is -2.0%, and its largest is 0.22 eV. Its differences between related molecules are 17% off, and 5 of the 5 that are clearly not zero have the right sign. The other methods' mean errors are PBE0-D3(BJ) 11.1% on 14, r²SCAN-D4 15.0% on 14, B2GP-PLYP-D3(BJ) 5.4% on 14, CCSD(T) 1.2% on 14.", "On 16 measured thresholds of dissociative ionisation (of halomethanes, three hydrides and three carbonyls), ωB97M-V is off by a mean of 0.25 eV (2.1%), which passes the limit of 3% that was set beforehand, as do its trends. It had no case like this one, so this counts as unchecked.", "Vertical affinities and the other thresholds have no check of their own."], "check_of_the_search": "120 of these molecules, of up to 25 atoms, were drawn at random and calculated again from other starts, with twice the search. Of 63 main-group ones, 59 kept their ionisation energies and adiabatic affinity within 0.05 eV (about 0.5% of an ionisation energy), and in 1 a value changed by over 0.2 eV or only one search found the ion. Of 57 with a transition metal, 54 kept their ionisation energies and adiabatic affinity within 0.05 eV (about 0.5% of an ionisation energy), and in none a value changed by over 0.2 eV or only one search found the ion.", "check_in_a_second_code": "Psi4 1.11 repeated ωB97M-V's single points for 56 small molecules drawn at random, from its own first guess and with no search for the electronic state. Of 99 adiabatic ionisation energies and affinities, 88 agree within 0.02 eV (about 0.2% of an ionisation energy, or 1% of an affinity), and 9 differ by over 0.1 eV. In 8 of those Psi4's total energies are the higher, as they would be if it stopped in a higher state. The median difference is 0.3 meV. ", "doubts": ["Some of these results are doubtful; see the notes after them."], "ionisation": {"vertical_ionisation_energy": {"eV": {"ωB97M-V": 6.56, "PBE0-D3(BJ)": 6.64, "r²SCAN-D4": 6.51, "B2GP-PLYP-D3(BJ)": 6.55, "CCSD(T)": 6.58}, "agreement": "They agree on its sign, and span 0.13 eV (2% of ωB97M-V's).", "of_which_eV": {"spin–orbit": 0.0}}, "adiabatic_ionisation_energy": {"eV": {"ωB97M-V": 6.54, "PBE0-D3(BJ)": 6.63, "r²SCAN-D4": 6.52, "B2GP-PLYP-D3(BJ)": 6.58, "CCSD(T)": 6.62}, "agreement": "They agree on its sign, and span 0.11 eV (2% of ωB97M-V's).", "of_which_eV": {"zero-point": 0.0, "spin–orbit": 0.0}}, "the_ion's_relaxation_from_the_neutral's_structure_in_ωB97M-V_eV": -0.03, "the_orbital_that_is_emptied_in_ωB97M-V": {"percent_on": {"Sc 4s": 78, "Sc 3d": 11, "beyond the free atoms' filled and partly filled shells": 10}, "rms_radius_Å": 1.9, "without_that_electron_it_is_a": "singlet"}}, "attachment": {"vertical_electron_affinity": {"eV": {"ωB97M-V": 1.6, "PBE0-D3(BJ)": 1.41, "r²SCAN-D4": 1.27, "B2GP-PLYP-D3(BJ)": 1.48, "CCSD(T)": 1.67}, "agreement": "They agree on its sign, and span 0.40 eV (25% of ωB97M-V's).", "of_which_eV": {"spin–orbit": 0.0}}, "adiabatic_electron_affinity": {"eV": {"ωB97M-V": 1.66, "PBE0-D3(BJ)": 1.46, "r²SCAN-D4": 1.32, "B2GP-PLYP-D3(BJ)": 1.55, "CCSD(T)": 1.76}, "agreement": "They agree on its sign, and span 0.44 eV (27% of ωB97M-V's).", "of_which_eV": {"zero-point": 0.0, "spin–orbit": 0.0}}, "anion's_vertical_detachment_energy": {"eV": {"ωB97M-V": 1.69, "PBE0-D3(BJ)": 1.49, "r²SCAN-D4": 1.33, "B2GP-PLYP-D3(BJ)": 1.55, "CCSD(T)": 1.75}, "agreement": "They agree on its sign, and span 0.42 eV (25% of ωB97M-V's).", "of_which_eV": {"spin–orbit": 0.0}}, "the_ion's_relaxation_from_the_neutral's_structure_in_ωB97M-V_eV": -0.05, "the_extra_electron's_orbital_in_the_relaxed_anion_in_ωB97M-V": {"percent_on": {"Sc 4s": 75, "Sc 3d": 9, "beyond the free atoms' filled and partly filled shells": 12}, "rms_radius_Å": 2.3, "without_that_electron_it_is_a": "doublet"}}, "breaking": {"a_threshold_is": "The least energy that an electron has to bring, for two parts at rest in their lowest forms. An ion can appear later than that, since no barrier or rate of breaking is calculated, and attachment happens only at the molecule's resonances, which aren't calculated either. A negative threshold means that the step gives out energy. To break a bond into neutrals or an ion pair, an electron usually has to excite the molecule first, which can take several eV more than the energy given. Only the breaks that are listed were calculated, and another, such as one within a ligand or the loss of H2 or HX, may need less.", "breaks": [{"parts": [{"species": "Sc", "name": "scandium atom", "spins": {"Sc": "doublet", "Sc⁺": "triplet"}, "in_ωB97M-V_eV": {"adiabatic ionisation energy": 6.47}, "notes": ["The lowest form found of Sc⁻ doesn't hold its electron in ωB97M-V."]}, {"species": "S", "name": "sulfur atom", "spins": {"S": "triplet", "S⁺": "quartet", "S⁻": "doublet"}, "in_ωB97M-V_eV": {"adiabatic ionisation energy": 10.38, "adiabatic electron affinity": 2.13}}], "thresholds": [{"bond dissociation energy at 0 K": "ScS → Sc + S", "eV": {"ωB97M-V": 4.56, "PBE0-D3(BJ)": 4.99, "r²SCAN-D4": 5.34, "B2GP-PLYP-D3(BJ)": 4.84, "CCSD(T)": 4.79}, "agreement": "They agree on its sign, and span 0.78 eV (17% of ωB97M-V's).", "of_which_eV": {"zero-point": -0.04, "spin–orbit": -0.01}}, {"dissociative ionisation": "e⁻ + ScS → Sc⁺ + S + 2 e⁻", "eV": {"ωB97M-V": 11.04, "PBE0-D3(BJ)": 11.33, "r²SCAN-D4": 11.46, "B2GP-PLYP-D3(BJ)": 11.31, "CCSD(T)": 11.35}, "agreement": "They agree on its sign, and span 0.42 eV (4% of ωB97M-V's).", "of_which_eV": {"zero-point": -0.04, "spin–orbit": -0.01}, "dissociation_energy_of_ScS⁺_into_these_in_ωB97M-V_eV": 4.5}, {"dissociative ionisation": "e⁻ + ScS → Sc + S⁺ + 2 e⁻", "eV": {"ωB97M-V": 14.95, "PBE0-D3(BJ)": 15.39, "r²SCAN-D4": 15.71, "B2GP-PLYP-D3(BJ)": 15.11, "CCSD(T)": 15.04}, "agreement": "They agree on its sign, and span 0.76 eV (5% of ωB97M-V's).", "of_which_eV": {"zero-point": -0.04, "spin–orbit": 0.0}, "dissociation_energy_of_ScS⁺_into_these_in_ωB97M-V_eV": 8.41}, {"dissociative attachment": "e⁻ + ScS → Sc + S⁻", "eV": {"ωB97M-V": 2.44, "PBE0-D3(BJ)": 2.92, "r²SCAN-D4": 3.21, "B2GP-PLYP-D3(BJ)": 2.84, "CCSD(T)": 2.77}, "agreement": "They agree on its sign, and span 0.77 eV (32% of ωB97M-V's).", "of_which_eV": {"zero-point": -0.04, "spin–orbit": -0.02}, "dissociation_energy_of_ScS⁻_into_these_in_ωB97M-V_eV": 4.1}, {"ion pair": "e⁻ + ScS → Sc⁺ + S⁻ + e⁻", "eV": {"ωB97M-V": 8.91, "PBE0-D3(BJ)": 9.26, "r²SCAN-D4": 9.33, "B2GP-PLYP-D3(BJ)": 9.31, "CCSD(T)": 9.33}, "agreement": "They agree on its sign, and span 0.42 eV (5% of ωB97M-V's).", "of_which_eV": {"zero-point": -0.04, "spin–orbit": -0.02}}]}], "notes": ["In ωB97M-V the lowest dissociative ionisation here is e⁻ + ScS → Sc⁺ + S + 2 e⁻, at 11.04 eV. It's the lowest in the other methods too."]}, "structures": [{"species": "ScS", "spin": "doublet", "⟨S²⟩_in_ωB97M-V": 0.75, "starts_relaxed": {"by the learned potential": 8, "by DFT": 3}, "in_ωB97X-D3(BJ)": {"parts": [{"part": "Sc", "count": 1, "Hirshfeld_charge_e": 0.49, "Hirshfeld_spin": 1.01}, {"part": "S", "count": 1, "distances_Å": {"Sc–S": 2.109}, "Hirshfeld_charge_e": -0.49, "Hirshfeld_spin": -0.01}], "zero_point_energy_eV": 0.038, "harmonic_wavenumbers_cm⁻¹": "618", "atoms_Å": "Sc 0.000 0.000 0.000; S -1.312 -1.630 -0.262"}}, {"species": "ScS⁺", "spin": "singlet", "spins_relaxed": ["singlet", "triplet"], "starts_relaxed": {"by DFT": 5}, "in_ωB97X-D3(BJ)": {"parts": [{"part": "Sc", "count": 1, "Hirshfeld_charge_e": 1.23}, {"part": "S", "count": 1, "distances_Å": {"Sc–S": 2.054}, "Hirshfeld_charge_e": -0.23}], "zero_point_energy_eV": 0.042, "harmonic_wavenumbers_cm⁻¹": "675", "atoms_Å": "Sc 0.000 0.000 0.000; S -1.232 -1.627 -0.234"}}, {"species": "ScS⁻", "spin": "singlet", "spins_relaxed": ["singlet", "triplet"], "starts_relaxed": {"by DFT": 5}, "in_ωB97X-D3(BJ)": {"parts": [{"part": "Sc", "count": 1, "Hirshfeld_charge_e": -0.32}, {"part": "S", "count": 1, "distances_Å": {"Sc–S": 2.171}, "Hirshfeld_charge_e": -0.68}], "zero_point_energy_eV": 0.034, "harmonic_wavenumbers_cm⁻¹": "555", "atoms_Å": "Sc 0.000 0.000 0.000; S -1.302 -1.720 -0.247"}}], "notes_on_the_results": {"doubts": ["ωB97M-V is 0.42 eV from CCSD(T) for e⁻ + ScS → Sc⁺ + S⁻ + e⁻, so the main value is unsure.", "CCSD(T) is unsure, since its triples move it by 0.65 eV for e⁻ + ScS → Sc⁺ + S + 2 e⁻.", "In r²SCAN-D4, Sc⁺ slid away from the electronic state that it started in."]}, "run_times": ["search over shapes, conformers and spins, with the learned potential OrbMol-v2 (2 atoms): 14 s on 4 vCPUs (Intel Xeon).", "ωB97X-D3(BJ) relaxations of a neutral species, with its vibrations, and its single points in four functionals and with spin–orbit coupling, and its ions at that structure, its Hartree–Fock orbitals and its dipole in small fields, in PySCF, 3 runs (1 to 2 atoms): 23 to 218 s each on 4 vCPUs (AMD EPYC, Intel Xeon).", "CCSD(T) in a quadruple-zeta basis, in PySCF, 8 runs (1 to 2 atoms): 6 to 39 s each on 4 vCPUs (AMD EPYC).", "ωB97X-D3(BJ) relaxations of a cation, with its vibrations, and its single points in four functionals and with spin–orbit coupling, in PySCF, 3 runs (1 to 2 atoms): 10 to 65 s each on 4 vCPUs (AMD EPYC).", "ωB97X-D3(BJ) relaxations of an anion, with its vibrations, and its single points in four functionals and with spin–orbit coupling, in PySCF, 2 runs (1 to 2 atoms): 16 to 122 s each on 4 vCPUs (AMD EPYC).", "ωB97X-D3(BJ) relaxations of an anion, in PySCF (1 atoms): 58 s on 4 vCPUs (Intel Xeon)."]}